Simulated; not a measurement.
{"material": "amorphous SiO₂/largely crystalline HfO₂ with an oxide layer of 75% Mo and 25% La", "family": "dipole layers between amorphous silica and largely crystalline hafnia", "design": {"dopant": "Mo", "codopant": "La", "share": 25}, "added_cations_1e14_per_cm2": {"La": 1.81, "Mo": 5.44}, "method": "Learned potentials made this structure. NEP89 quenched the two films, and PET-MAD relaxed them, and then, with every mass set to 25 u, melted the middle of the stack at 5000 K, held it at 3200 K for 4.5 ps, cooled it to 1400 K in 9 ps and then to 100 K, and relaxed it. r²SCAN at 500 eV (PAW, Γ point, dipole correction) then relaxed it for up to 12 steps, towards 0.12 eV/Å. Atoms tagged 0 stayed where the potentials put them, and those tagged 2 moved as one body. The undoped stacks' and crystalline oxides' values were calculated beforehand in the DFT code, with the same PAW files. A threshold shift is the vacuum step of a blank, which is the same stack with a layer of HfO₂, less this stack's.", "check_against_measurements": "This method missed its check: for six elements, differences between mean shifts were 0.32 V off, where 0.25 was allowed and predicting no change gives 0.44. That supports a large change's direction, and not its size. The other quantities are unchecked. No measured shift was compared for Mo.", "limits": "There is no silicon channel, gate metal or fixed charge, and the layer was put at the interface by hand. The potentials have no explicit long-range electrostatics. PET-MAD's energies favour large dipoles more than r²SCAN's do, so it probably exaggerates differences between layers. The slab's free faces can set its gap. The melt's height is fixed by an assumed volume for each oxide, which the added thickness mostly repeats.", "note": "This is one small glass. Its step scatters from glass to glass by 0.6 to 1.2 V, depending on the layer, so only the mean of many is a prediction. A state's shares are as the DFT code divides it among the atoms, and another division would give other shares.", "zero_of_the_shifts": "The blank only adds HfO₂ to HfO₂, which should shift nothing, yet its vacuum step lies 0.26 ± 0.05 V from that of the stack with no layer, for an unknown cause. So the zero of these shifts is unsure by about that much, and those from the blank were mostly more negative than the measured ones.", "threshold_shift_of_all_cells_V": {"mean": -0.326, "standard_error": 0.084, "cells": 125, "mean_from_the_stack_with_no_layer": -0.053}, "r2SCAN": {"vacuum_step_hafnia_less_silica_eV": -3.138, "slab_gap_eV": 0.757, "highest_filled_state_shares": {"O": 0.93, "Si": 0.03, "Hf": 0.0, "La": 0.04, "Mo": 0.0}, "lowest_empty_state_shares": {"O": 0.35, "Si": 0.0, "Hf": 0.02, "La": 0.0, "Mo": 0.63}, "threshold_shift_V": 1.645, "largest_force_left_eV_per_angstrom": 0.114, "dopants": {"La": {"effective_coordination_number": 4.38, "oxygen_bond_angstrom": 2.359, "share_of_its_oxygens_on_Si": 0.18, "share_of_its_oxygens_on_Hf": 0.27}, "Mo": {"effective_coordination_number": 3.97, "oxygen_bond_angstrom": 1.777, "share_of_its_oxygens_on_Si": 0.0, "share_of_its_oxygens_on_Hf": 0.36}}, "Si_O_Si_bridges": 48, "oxygens_on_one_Si": 1, "O_O_bonds": 0}, "HSE06_on_that_structure": {"vacuum_step_hafnia_less_silica_eV": -3.29, "slab_gap_eV": 1.784}, "structure_from_the_learned_potentials": {"cell_angstrom": [10.5, 10.5, 31.0], "elements": "O Si Si O O Si Si O O Si O O Si O O O O O Si O O O O O O O O O Si O O Si O O O Si Si O O O Si O O O Si O O Si O O Si Si Si O Si O O O O Si O O Si Si Si O Si Si O O O O Hf Hf O Hf Hf O O O Hf Hf O O O O O O O O O O Hf O O O Hf Hf Hf O O O O O O Hf O Hf O O O O O O O O O Hf Hf Hf O O O Hf O O O Hf O O Hf Hf Hf O O Hf O O Hf O O Hf O Hf O O O La O O O O O O O O O O Mo O Mo O Mo O O O O O Mo Mo Mo La O", "tags": "10001011111010010011000010101010111011110000100001011100011010100010011012111211221212221212222112122111222112121122222121111112121121222211112211111111111111111111111111111", "positions_angstrom": [[10.302, 0.067, 10.191], [2.773, 7.508, 6.298], [5.548, 6.995, 7.102], [3.584, 1.217, 8.044], [1.895, 7.57, 12.456], [3.217, 6.475, 8.809], [10.444, 4.913, 10.776], [2.572, 1.366, 10.388], [4.388, 10.039, 10.156], [7.332, 0.519, 11.518], [8.079, 2.48, 9.566], [2.497, 7.604, 7.898], [2.447, 1.326, 12.007], [8.548, 8.969, 6.14], [0.393, 4.509, 6.877], [10.279, 8.926, 12.314], [6.854, 7.806, 7.614], [10.115, 5.268, 9.24], [3.946, 1.014, 9.584], [4.42, 8.168, 12.148], [9.142, 8.653, 8.711], [6.147, 5.694, 6.341], [2.276, 0.732, 5.911], [8.913, 0.657, 7.678], [1.481, 4.488, 11.042], [10.33, 0.14, 5.533], [0.936, 0.886, 12.425], [8.212, 4.478, 7.584], [10.225, 10.468, 11.821], [4.796, 1.503, 5.761], [9.514, 3.673, 11.144], [2.027, 4.667, 6.831], [3.084, 6.815, 10.34], [8.75, 0.377, 12.32], [5.154, 2.015, 9.981], [0.05, 9.358, 9.131], [5.367, 3.621, 9.749], [2.869, 2.834, 12.496], [6.125, 10.162, 12.193], [3.509, 5.5, 12.504], [6.69, 4.342, 7.042], [7.545, 0.778, 5.417], [4.416, 7.71, 6.146], [2.776, 3.269, 6.421], [4.612, 9.744, 11.762], [5.593, 3.934, 8.184], [2.401, 5.958, 5.863], [9.656, 5.201, 7.693], [9.346, 6.672, 7.082], [7.101, 2.094, 11.883], [8.824, 0.057, 6.146], [2.96, 4.223, 11.622], [0.538, 7.715, 11.574], [0.816, 8.231, 10.043], [1.202, 10.078, 6.238], [2.55, 5.073, 8.319], [4.798, 6.534, 8.463], [10.228, 6.32, 11.586], [3.978, 4.173, 10.366], [6.364, 1.635, 6.174], [6.612, 4.305, 10.471], [6.475, 1.238, 7.756], [7.859, 3.43, 11.108], [3.366, 1.736, 6.528], [7.773, 1.135, 8.74], [0.888, 9.844, 7.829], [3.303, 7.008, 11.917], [8.456, 7.984, 7.406], [6.737, 3.186, 5.929], [7.755, 4.303, 12.596], [7.428, 0.076, 9.958], [1.851, 8.677, 5.645], [4.754, 3.487, 21.417], [4.546, 2.182, 25.157], [0.706, 1.561, 20.756], [7.826, 3.427, 21.448], [1.032, 8.337, 21.45], [2.795, 1.034, 25.581], [5.954, 6.438, 17.607], [9.483, 7.173, 21.29], [2.793, 10.1, 24.054], [6.298, 10.098, 24.052], [4.538, 10.313, 19.926], [4.546, 3.435, 23.575], [1.952, 1.185, 18.279], [6.298, 8.725, 25.522], [9.796, 8.724, 25.533], [8.057, 8.687, 23.57], [6.315, 4.663, 22.004], [2.794, 6.286, 25.582], [6.042, 5.278, 14.888], [4.546, 0.71, 23.766], [9.793, 4.844, 24.058], [8.045, 5.963, 23.762], [6.297, 1.033, 25.58], [2.699, 9.864, 21.864], [7.862, 8.369, 21.516], [4.545, 7.433, 25.154], [9.988, 5.616, 20.044], [1.038, 8.687, 23.57], [8.048, 3.437, 23.573], [6.264, 9.871, 21.928], [9.818, 9.727, 21.914], [3.142, 2.227, 21.028], [1.045, 0.714, 23.765], [2.792, 4.846, 24.06], [4.544, 5.96, 23.767], [1.309, 3.299, 21.488], [5.201, 3.397, 17.251], [6.297, 3.475, 25.528], [9.569, 0.584, 18.081], [8.048, 0.714, 23.762], [6.197, 7.428, 21.189], [1.066, 6.958, 19.977], [1.045, 3.435, 23.578], [2.792, 8.726, 25.522], [6.296, 6.285, 25.581], [8.048, 2.18, 25.156], [6.296, 4.847, 24.057], [2.891, 6.006, 20.097], [4.547, 8.685, 23.57], [6.57, 0.666, 18.241], [1.212, 4.473, 19.936], [6.48, 0.772, 20.402], [7.84, 1.064, 15.747], [7.96, 9.677, 19.966], [9.816, 4.25, 21.77], [8.047, 7.433, 25.153], [5.711, 7.997, 15.409], [9.791, 3.472, 25.532], [9.781, 0.255, 20.137], [2.551, 0.52, 20.166], [1.042, 7.434, 25.155], [2.913, 4.63, 21.895], [9.792, 6.281, 25.582], [9.796, 10.095, 24.056], [9.796, 1.03, 25.583], [1.043, 5.961, 23.766], [4.525, 8.54, 21.343], [2.871, 7.321, 21.73], [4.64, 4.898, 19.836], [6.308, 4.539, 18.663], [2.796, 3.475, 25.533], [1.045, 2.18, 25.16], [0.608, 6.025, 15.94], [4.324, 0.681, 16.654], [7.733, 4.518, 17.022], [7.365, 3.132, 14.212], [4.955, 2.458, 14.612], [2.692, 5.672, 18.012], [3.523, 0.204, 12.54], [2.47, 2.888, 16.135], [2.814, 8.155, 16.68], [3.978, 7.726, 19.508], [3.395, 5.757, 15.353], [6.124, 2.854, 19.777], [9.754, 5.837, 18.109], [7.997, 4.761, 19.845], [9.374, 5.175, 16.403], [6.177, 2.03, 21.972], [1.002, 2.038, 16.968], [8.406, 1.681, 20.597], [4.252, 2.35, 16.172], [1.02, 9.631, 19.882], [0.379, 1.069, 15.743], [8.423, 6.622, 15.61], [9.549, 4.016, 15.113], [7.675, 9.012, 16.963], [2.326, 6.441, 16.461], [7.975, 0.191, 17.232], [6.567, 6.573, 15.868], [4.811, 8.878, 17.689], [10.44, 3.354, 17.422]]}, "structure_after_r2SCAN": {"cell_angstrom": [10.5, 10.5, 31.0], "elements": "O Si Si O O Si Si O O Si O O Si O O O O O Si O O O O O O O O O Si O O Si O O O Si Si O O O Si O O O Si O O Si O O Si Si Si O Si O O O O Si O O Si Si Si O Si Si O O O O Hf Hf O Hf Hf O O O Hf Hf O O O O O O O O O O Hf O O O Hf Hf Hf O O O O O O Hf O Hf O O O O O O O O O Hf Hf Hf O O O Hf O O O Hf O O Hf Hf Hf O O Hf O O Hf O O Hf O Hf O O O La O O O O O O O O O O Mo O Mo O Mo O O O O O Mo Mo Mo La O", "tags": "10001011111010010011000010101010111011110000100001011100011010100010011012111211221212221212222112122111222112121122222121111112121121222211112211111111111111111111111111111", "positions_angstrom": [[10.307, 0.074, 10.19], [2.773, 7.508, 6.298], [5.548, 6.995, 7.102], [3.584, 1.217, 8.044], [1.868, 7.566, 12.458], [3.217, 6.475, 8.809], [10.415, 4.928, 10.781], [2.562, 1.366, 10.391], [4.374, 10.04, 10.154], [7.325, 0.472, 11.495], [8.079, 2.46, 9.602], [2.497, 7.604, 7.898], [2.449, 1.329, 12.005], [8.548, 8.969, 6.14], [0.393, 4.509, 6.877], [10.263, 8.935, 12.316], [6.854, 7.806, 7.614], [10.115, 5.268, 9.24], [3.934, 1.017, 9.581], [4.387, 8.17, 12.154], [9.142, 8.653, 8.711], [6.147, 5.694, 6.341], [2.276, 0.732, 5.911], [8.913, 0.657, 7.678], [1.444, 4.483, 11.079], [10.33, 0.14, 5.533], [0.938, 0.884, 12.436], [8.212, 4.478, 7.584], [10.228, 10.473, 11.813], [4.796, 1.503, 5.761], [9.453, 3.724, 11.19], [2.027, 4.667, 6.831], [3.068, 6.797, 10.346], [8.747, 0.392, 12.311], [5.137, 2.021, 9.986], [0.05, 9.358, 9.131], [5.344, 3.627, 9.747], [2.869, 2.834, 12.506], [6.128, 10.112, 12.185], [3.48, 5.504, 12.532], [6.69, 4.342, 7.042], [7.545, 0.778, 5.417], [4.416, 7.71, 6.146], [2.776, 3.269, 6.421], [4.6, 9.735, 11.752], [5.593, 3.934, 8.184], [2.401, 5.958, 5.863], [9.656, 5.201, 7.693], [9.346, 6.672, 7.082], [7.04, 2.034, 11.871], [8.824, 0.057, 6.146], [2.935, 4.23, 11.632], [0.519, 7.723, 11.571], [0.816, 8.239, 10.05], [1.202, 10.078, 6.238], [2.55, 5.073, 8.319], [4.798, 6.534, 8.463], [10.192, 6.337, 11.585], [3.961, 4.181, 10.383], [6.364, 1.635, 6.174], [6.59, 4.28, 10.508], [6.475, 1.238, 7.756], [7.824, 3.382, 11.124], [3.366, 1.736, 6.528], [7.773, 1.135, 8.74], [0.888, 9.844, 7.829], [3.277, 7.006, 11.919], [8.456, 7.984, 7.406], [6.737, 3.186, 5.929], [7.672, 4.169, 12.702], [7.429, 0.05, 9.939], [1.851, 8.677, 5.645], [4.374, 3.506, 21.794], [4.167, 2.191, 25.535], [0.344, 1.582, 21.076], [7.447, 3.447, 21.819], [0.653, 8.352, 21.821], [2.416, 1.042, 25.959], [5.457, 6.303, 17.888], [9.101, 7.202, 21.643], [2.414, 10.108, 24.431], [5.92, 10.107, 24.43], [4.187, 10.324, 20.303], [4.167, 3.444, 23.953], [1.698, 1.11, 18.608], [5.919, 8.734, 25.9], [9.417, 8.733, 25.911], [7.678, 8.696, 23.948], [5.935, 4.68, 22.386], [2.415, 6.295, 25.96], [5.851, 5.04, 15.168], [4.167, 0.719, 24.144], [9.414, 4.853, 24.436], [7.666, 5.972, 24.14], [5.918, 1.042, 25.958], [2.332, 9.884, 22.244], [7.48, 8.389, 21.895], [4.166, 7.441, 25.532], [9.615, 5.62, 20.409], [0.659, 8.695, 23.948], [7.669, 3.446, 23.951], [5.886, 9.887, 22.32], [9.439, 9.751, 22.286], [2.766, 2.242, 21.412], [0.666, 0.722, 24.142], [2.413, 4.855, 24.438], [4.165, 5.969, 24.145], [0.938, 3.308, 21.855], [4.901, 3.31, 17.626], [5.918, 3.483, 25.906], [9.177, 0.353, 18.445], [7.669, 0.722, 24.14], [5.819, 7.448, 21.569], [0.69, 6.967, 20.359], [0.666, 3.444, 23.956], [2.412, 8.734, 25.9], [5.917, 6.294, 25.958], [7.669, 2.189, 25.533], [5.917, 4.856, 24.435], [2.519, 6.02, 20.459], [4.168, 8.694, 23.948], [6.287, 0.835, 18.634], [0.829, 4.479, 20.318], [6.104, 0.796, 20.784], [7.501, 0.89, 16.12], [7.559, 9.701, 20.36], [9.443, 4.27, 22.152], [7.668, 7.441, 25.531], [5.329, 7.727, 15.624], [9.412, 3.481, 25.909], [9.402, 0.268, 20.498], [2.198, 0.534, 20.539], [0.663, 7.442, 25.532], [2.531, 4.65, 22.272], [9.414, 6.29, 25.96], [9.417, 10.103, 24.433], [9.416, 1.038, 25.961], [0.664, 5.97, 24.144], [4.154, 8.565, 21.699], [2.504, 7.342, 22.089], [4.254, 4.9, 20.202], [5.93, 4.529, 19.028], [2.416, 3.484, 25.911], [0.666, 2.188, 25.538], [0.262, 5.963, 16.221], [4.119, 0.575, 16.957], [7.391, 4.595, 17.448], [7.247, 2.929, 14.208], [4.879, 2.339, 14.955], [2.271, 5.65, 18.368], [3.537, 0.218, 12.544], [2.29, 2.737, 16.327], [2.521, 8.0, 16.857], [3.618, 7.722, 19.868], [3.074, 5.48, 15.734], [5.755, 2.885, 20.198], [9.474, 5.774, 18.454], [7.627, 4.783, 20.216], [9.019, 5.195, 16.743], [5.808, 2.045, 22.364], [0.827, 1.968, 17.246], [8.046, 1.704, 20.974], [4.08, 2.245, 16.463], [0.658, 9.64, 20.27], [0.076, 0.966, 16.122], [8.077, 6.618, 15.968], [9.12, 3.953, 15.532], [6.965, 8.932, 17.47], [1.996, 6.299, 16.749], [7.553, 0.086, 17.637], [6.211, 6.364, 16.178], [4.459, 8.747, 17.944], [10.261, 3.23, 17.761]]}, "run_times": ["melt and quench of 2 cells with the learned potential PET-MAD, 64 runs (173 atoms): 2,351 to 5,609 s each on 4 vCPUs (AMD EPYC, Intel Xeon).", "r²SCAN relaxation, 127 runs (173 atoms): 161 to 933 s each on 16 vCPUs (AMD EPYC, Intel Xeon).", "HSE06 single point, 4 runs (173 atoms): 524 to 1,061 s each on 16 vCPUs (AMD EPYC, Intel Xeon)."]}